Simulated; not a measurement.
{"formula": "NaSr2CrF8", "space_group": "P2_1/c", "property": "electric field gradients and quadrupole couplings", "method": {"name": "r²SCAN+U (U = 1 eV on Cr)", "program": "dft", "known_error": "In our tests on 74 crystals, none a known magnet or with a U, 83 quadrupole couplings lay typically 10% from the measured ones, but small ones can be far off, and in four salts with nearly degenerate d orbitals Fe's Mössbauer splittings were mostly 1.6 to 3 times too large."}, "notes": ["The gradients are for atoms at rest. Vzz is the tensor's principal value of largest size. A coupling is the size of eQVzz/h, for the isotope's tabulated quadrupole moment Q (Stone, IAEA, INDC(NDS)-0833, 2021). A site's number counts its element's sites in the structure's order.", "The gradients are those of the magnetic state, whose order, uneven filling of the orbitals or slight distortion can give a site a gradient or an asymmetry that the structure's symmetry forbids. Where it makes a site's atoms differ, the largest is given. An NQR line leaves out the hyperfine field of that order, which would split it.", "The remaining notes are on the crystal's structure and ground state.", "In our tests on five chlorides and bromides, the gap in r²SCAN with a U was up to 1.5 eV too narrow. We have tested no fluoride, whose gap may be several eV too narrow.", "r²SCAN+U can choose the wrong magnetic order, or give one to a crystal that really has none."], "caution": "Some of these results are doubtful; see the notes after them.", "values": {"sites": {"Na": {"Vzz_1e21_V_per_m2": -1.03, "asymmetry": 0.3, "Vzz_axis": "at 33° to its shortest bond (to F)", "isotope": "23Na", "quadrupole_coupling_size_MHz": 2.6, "highest_NQR_line_MHz": 1.32}, "Sr1": {"Vzz_1e21_V_per_m2": -3.71, "asymmetry": 0.97, "isotope": "87Sr", "quadrupole_coupling_size_MHz": 27.4, "highest_NQR_line_MHz": 4.19}, "Sr2": {"Vzz_1e21_V_per_m2": -4.53, "asymmetry": 0.11, "isotope": "87Sr", "quadrupole_coupling_size_MHz": 33.4, "highest_NQR_line_MHz": 5.57}, "Cr": {"Vzz_1e21_V_per_m2": 1.24, "asymmetry": 0.91, "isotope": "53Cr", "quadrupole_coupling_size_MHz": 4.51, "highest_NQR_line_MHz": 2.55}, "F1": {"Vzz_1e21_V_per_m2": 8.63, "asymmetry": 0.14}, "F2": {"Vzz_1e21_V_per_m2": -1.12, "asymmetry": 0.77}, "F3": {"Vzz_1e21_V_per_m2": 6.65, "asymmetry": 0.26}, "F4": {"Vzz_1e21_V_per_m2": -1.31, "asymmetry": 0.88}, "F5": {"Vzz_1e21_V_per_m2": 7.2, "asymmetry": 0.28}, "F6": {"Vzz_1e21_V_per_m2": 7.88, "asymmetry": 0.17}, "F7": {"Vzz_1e21_V_per_m2": 7.93, "asymmetry": 0.31}, "F8": {"Vzz_1e21_V_per_m2": 7.08, "asymmetry": 0.33}}}, "structure": {"cell": {"a": 7.721, "b": 6.271, "c": 14.796, "beta": 112.21}, "sites": [["Na", "4e", 0.1392, 0.168, 0.4403], ["Sr", "4e", 0.0983, 0.2197, 0.1977], ["Sr", "4e", 0.4158, 0.6517, 0.356], ["Cr", "4e", 0.3059, 0.7195, 0.0975], ["F", "4e", 0.0807, 0.6951, 0.9844], ["F", "4e", 0.1449, 0.0582, 0.8449], ["F", "4e", 0.1735, 0.6224, 0.1778], ["F", "4e", 0.1861, 0.5578, 0.8271], ["F", "4e", 0.2529, 0.0134, 0.1098], ["F", "4e", 0.3547, 0.0709, 0.5828], ["F", "4e", 0.4534, 0.6874, 0.5282], ["F", "4e", 0.4719, 0.2375, 0.784]], "relaxed_in": "r²SCAN+U (U = 1 eV on Cr)", "starting_structure": "a measured one from the Crystallography Open Database"}, "ground_state": {"method": "r²SCAN+U", "program": "dft", "energy_above_hull_meV_per_atom": 0, "magnetic_order": "ferromagnetic", "kind_of_order_is_decided_in_this_method": false}, "notes_on_the_results": {"notes": ["Where the asymmetry is near 1, Vzz's sign and axis say little.", "The remaining notes are on the crystal's structure and ground state.", "The magnetic order is undecided, since the lowest states are too close to rank with confidence.", "The gap depends on the order: in r²SCAN+U and on the same k-points, another state, with opposed spins and no net moment, has a gap that is 0.07 eV wider."]}, "run_times": {"this_property": ["r²SCAN+U single point with electric field gradients (48 atoms, 60 k-points, spin-polarised): 99 s on 16 vCPUs (AMD EPYC)."]}}